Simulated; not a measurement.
{"formula": "ZnO", "space_group": "P6_3mc", "property": "point defect", "of": {"defect": "F on O's site"}, "method": {"name": "HSE06 supercell at one k-point, with the atoms relaxed from where r²SCAN left them after a search in PBEsol, and corrected for its size, with r²SCAN's changes of energy in a larger supercell of 140 atoms", "program": "VASP 6.6.1, with our DFT code for the band gap and the permittivities, and pydefect 0.10.1 for the correction", "known_error": "Twenty donors' levels were 0.13 eV from measured ones on average, but the eight deeper than 0.1 eV were 0.3 off and the worst 1.2; those tests had no larger supercell and no relaxation in the hybrid."}, "notes": ["Charges from +1 to −1 were calculated, in a supercell of 72 atoms whose images lie 9.7 Å apart. There, at one mean-value k-point, away from Γ, VASP relaxed nine defect structures with PBEsol, and then, with r²SCAN, the best at each charge that the defect held. A relaxation stops, often at its first step in the second functional, once it is predicted to gain under 4 meV more in the first or 8 meV in the second, and that gain is counted. One that runs out of steps may have up to 50 meV left. The size correction (after Kumagai and Oba) uses a static permittivity of 8.8 to 9.7 by axis.", "A DX centre isn't ruled out, since the search has missed that deep state of charge −1 in other such donors. Only the nearest neighbours are listed, so longer bonds may be left out.", "The remaining notes are on the crystal's structure and ground state.", "The gap of an oxide of Zn, Cd, In or tetravalent Sn in r²SCAN is often half the real one."], "caution": "Some of these results are doubtful; see the notes after them.", "structure": {"cell": {"a": 3.235, "c": 5.212}, "sites": [["Zn", "2b", "1/3", "2/3", 0], ["O", "2b", "1/3", "2/3", 0.3795]], "relaxed_in": "r²SCAN", "starting_structure": "a measured one from the Crystallography Open Database"}, "values": {"host_band_gap_eV": 2.53, "stable_charges": [1, 0], "further_charges_may_be_stable": true, "transition_levels": [{"charges": "+1/0", "above_valence_band_eV": 2.49, "below_conduction_band_eV": 0.03, "kind": "shallow donor"}]}, "ground_state": {"method": "r²SCAN", "program": "our DFT code", "energy_above_hull_meV_per_atom": 0, "magnetic_order": "none"}, "notes_on_the_results": {"notes": ["VASP then relaxed the perfect cell and two of the defect's structures in HSE06, on the same lattice. The perfect cell's atoms hardly moved. The valence-band top is the perfect cell's highest level, moved by r²SCAN's step from its k-point to the true top, and the gap of 2.5 eV is HSE06's by our DFT code.", "With r²SCAN, VASP also relaxed the states that are stable or nearly so in a larger supercell, of 140 atoms whose images lie 12.4 Å apart, and corrected them likewise. That changed their energies by −0.02 eV at +1. HSE06 wasn't run in that cell, and its energies at those charges are given the same changes.", "As the Fermi level rises through the gap, the defect's charge goes from +1 to 0. (+1/0) is shallow: no deeper state of its electron was found, and a hydrogen-like model with a calculated band mass of 0.2 free-electron masses binds it by roughly 0.034 eV. No negative state was found to be stable in the gap.", "Counting from the valence-band top, the study from r²SCAN's energies, in the same gap, has (+1/0) shallow, about 0.034 eV from the conduction-band bottom by a hydrogen-like model.", "At a charge of +1, it has 4 Zn at 2.16 Å, where O had 4 Zn at 1.97 Å.", "In HSE06 some of the charge is in a band at a charge of 0, so that state is left out.", "The defect's own relaxation in HSE06 gained 0.01 eV at +1.", "These further numbers aren't settled. A state at a charge of 0 isn't counted, since some of the charge is in a band. If it is counted, then by HSE06's own states, at +1 and 0, (+1/0) lies 0.46 eV inside the conduction band. The energy of so spread an electron depends on the cell. At its one k-point, the perfect crystal's lowest empty level lies 0.88 eV above the conduction-band bottom, and the electron gains up to 0.15 eV by exchange with itself.", "A shallow level's depth isn't the hybrid's own, since the model takes its mass and permittivity from the study in r²SCAN. HSE06 often makes so wide a gap too narrow, by a few tenths of an eV or, in the widest, by over 2 eV, so levels may lie further from one edge or both than is given, and one just inside the true gap may be missed."]}, "run_times": {"this_property": ["Our DFT code, r²SCAN single point (4 atoms, 245 k-points): 4 s on 4 vCPUs (Intel Xeon Platinum 8488C).", "Our DFT code, HSE06 single point with band energies (4 atoms, 405 k-points, bands at 1 k-point): 16 s on 16 vCPUs (AMD EPYC).", "Our DFT code, r²SCAN single point with band energies (4 atoms, 486 k-points, bands at 4 k-points): 6 s on 4 vCPUs (Intel Xeon Platinum 8488C).", "Our DFT code, r²SCAN DFPT Γ-point phonons, permittivity and Born charges with their ground state (4 atoms, 600 k-points, 600-point k-mesh for the density and further k-points of its own for the field's response): 44 s on 4 vCPUs (Intel Xeon).", "pydefect, finite-size charge corrections, 10 runs: 2 to 3 s each on 4 vCPUs, summing to 27 s.", "Its runs, timed or not, include those on the perfect crystal, and the semilocal search for the defect's structures."]}}